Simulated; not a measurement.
{"formula": "Zn2TeS", "space_group": "Cm", "property": "Pockels effect", "method": {"name": "r²SCAN perturbation theory for χ⁽²⁾, the Raman tensors, the Born charges and the vibrations at Γ, in a clamped cell at 0 K and at low optical frequency", "program": "The DFT code, with our own scripts for combining those by Veithen, Gonze and Ghosez's formula", "known_error": "In our tests on ten bulk crystals with gaps over 1.5 eV in r²SCAN, a main entry was typically 16% from the measured one and 0.6 to 1.3 times it, but three or four times off against films of AlN and GaN, and other entries were rougher."}, "notes": ["r is in Voigt's notation, with x along a, y along b and z normal to both. Symmetry gives the entries that aren't listed, and all change sign in the inverted crystal.", "Each largest value is over all polarisations of the light and directions of the field. The field's sense, which isn't given, is the one that makes r positive, and its parts' signs follow that.", "A field E changes the refractive index n by −n³rE/2.", "The electrons' and the ions' parts are given for the six largest entries only.", "The values leave out spin–orbit coupling.", "The remaining notes are on the crystal's structure and ground state.", "The gap in r²SCAN is typically 20 to 30% too narrow, by our tests."], "values": {"largest_r_pm_per_V": 3.08, "largest_n3r_pm_per_V": 54.6, "largest_n3r_over_the_permittivity_along_the_field_pm_per_V": 5.54, "of_the_largest_r": {"light_polarised": "at θ = 77° from z and φ = 0° from x", "field": "at θ = 84° from z and φ = 0° from x", "electrons_part_pm_per_V": 2.88, "ions_part_pm_per_V": 0.2, "clamped_permittivity_along_the_field": 9.86, "vibrations_that_give_most": [{"frequency_cm-1": 284, "part_pm_per_V": 0.33, "kinetic_energy": "79% on S and 19% on Zn"}, {"frequency_cm-1": 182, "part_pm_per_V": -0.27, "kinetic_energy": "59% on Zn and 40% on Te"}, {"frequency_cm-1": 176, "part_pm_per_V": 0.26, "kinetic_energy": "67% on Zn and 32% on Te"}]}, "r_pm_per_V": {"r11": -2.76, "r23": 2.25, "r42": 2.2, "r53": 1.54, "r31": 1.49, "r51": -1.18, "r33": -1.14, "r13": -0.99, "r62": 0.98, "r21": 0.97}, "electrons_parts_pm_per_V": {"r11": -2.58, "r23": 1.86, "r42": 1.89, "r53": 1.33, "r31": 1.35, "r51": -1.06}, "ions_parts_pm_per_V": {"r11": -0.18, "r23": 0.38, "r42": 0.31, "r53": 0.21, "r31": 0.15, "r51": -0.12}, "refractive_indices_for_light_polarised": {"at θ = 6° from z and φ = 0° from x": 2.59, "along b": 2.605, "at θ = 84° from z and φ = 180° from x": 2.609}}, "structure": {"cell": {"a": 13.464, "b": 4.078, "c": 7.037, "beta": 100.39}, "sites": [["Zn", "2a", 0, 0, 0], ["Zn", "2a", 0.2278, 0, 0.748], ["Zn", "2a", 0.4718, 0, 0.4433], ["Zn", "2a", 0.7437, 0, 0.2031], ["Te", "2a", 0.4256, 0, 0.7915], ["Te", "2a", 0.6692, 0, 0.5256], ["S", "2a", 0.1784, 0, 0.0482], ["S", "2a", 0.921, 0, 0.275]], "relaxed_in": "r²SCAN", "starting_structure": "a calculated one from the Alexandria database"}, "ground_state": {"method": "r²SCAN", "program": "dft", "energy_above_hull_meV_per_atom": 50, "magnetic_order": "none"}, "notes_on_the_results": {"notes": ["The electrons' response keeps r²SCAN's own gap, which is about 1.6 eV on its k-mesh, though a mesh can miss the band edges. The cell is clamped, as above its acoustic resonances, so the part that a piezoelectric strain adds is left out.", "The product n³r is largest for about the same light and field as r.", "The ratio of n³r to the clamped permittivity along the field is largest for about the same light and field as r."]}, "run_times": {"this_property": ["r²SCAN DFPT Raman tensors and χ⁽²⁾ with their ground state (8 atoms, 144 k-points, 1,352-point k-mesh for the density and further k-points of its own for the field's response): 8.2 min on 16 vCPUs (AMD EPYC).", "r²SCAN DFPT Γ-point phonons, permittivity and Born charges with their ground state (8 atoms, 80 k-points, 640-point k-mesh for the density and further k-points of its own for the field's response): 95 s on 16 vCPUs (AMD EPYC).", "Together these used 2.6 vCPU-hours."]}}